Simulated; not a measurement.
{"formula": "Rb2CuAgH4", "space_group": "Fddd", "property": "refractive index and optical absorption", "method": {"name": "r²SCAN by independent particles, moved to HSE06's gap, without excitons, local fields, phonons or spin–orbit coupling", "program": "dft", "known_error": "In our tests on 54 crystals with direct gaps over 1.2 eV, it missed the refractive index measured below the gap by 3% on average, while Abbe numbers were about a quarter too high, and absorption near the edge was often only half the measured."}, "notes": ["The onsets share the error of HSE06's gap. In our tests on 80 compounds of Cu or Ag, HSE06 missed the measured gap by 0.35 eV on average, and was usually too narrow.", "Coordinates of k are in the reciprocal axes of the conventional cell.", "The remaining notes are on the crystal's structure and ground state.", "The gap in r²SCAN is typically 20 to 30% too narrow, by our tests."], "structure": {"origin_choice": 2, "cell": {"a": 4.963, "b": 11.633, "c": 21.104}, "sites": [["Rb", "16g", 0.125, 0.125, 0.452], ["Cu", "8a", 0.125, 0.125, 0.125], ["Ag", "8b", 0.125, 0.125, 0.625], ["H", "32h", 0.0884, 0.2923, 0.3322]], "relaxed_in": "r²SCAN", "starting_structure": "a calculated one from the Alexandria database"}, "values": {"refractive_index_at_long_wavelengths": 1.95, "electronic_permittivity": 3.8, "refractive_index_at_589_nm": 2.08, "refractive_index_at_589_nm_by_polarisation": {"along a": 2.36, "along b": 1.94, "along c": 1.92}, "birefringence_at_long_wavelengths": 0.289, "birefringence_at_589_nm": 0.435, "abbe_number": null, "onset_of_direct_absorption_at_1_per_μm_eV": 2.71, "onset_above_band_gap_eV": 0.15, "onset_of_direct_absorption_at_10_per_μm_eV": 3.25, "direct_absorption_at_589_nm_per_μm": 0, "efficiency_of_an_ideal_solar_cell_0.5_μm_thick_by_direct_absorption_percent": 9.1}, "ground_state": {"method": "r²SCAN", "program": "dft", "energy_above_hull_meV_per_atom": 20, "magnetic_order": "none"}, "notes_on_the_results": {"notes": ["Every transition is moved up by 0.65 eV, which makes the least direct gap 2.55 eV, as in HSE06. That is also its band gap.", "The transition across r²SCAN's least direct gap, at a point near k = (0.49, 0.01, 0), is weak: its Kane energy 2|p|²/m is 0.35 eV, as a mean over polarisations (1.1 along a, 0.00 along b and 0.00 along c). That is summed over the 2 transitions within about 0.03 eV of the lowest. The first transition at that point whose mean Kane energy is 1 eV or more lies 0.26 eV higher.", "Some polarisation reaches 1 per μm at 2.58 eV, and at 3.33 eV all of them do, a spread of 0.75 eV. By axis, it is first reached at 2.58 eV along a, 3.33 eV along b and 3.19 eV along c.", "Up to 10 eV, the mean ε₂, smoothed by 0.1 eV, has a peak of 4.7 at 4.8 eV.", "The mean index rises by 0.1650 from 656 to 486 nm, for an Abbe number of 6.6, which doesn't count, since the crystal absorbs at or near those wavelengths.", "Sunlight (AM1.5G) offers 5.6 mA/cm² above the band gap of 2.55 eV, of which a film 500 nm thick on a mirror, with no reflection at its front, absorbs 4.4. With only the radiative loss of a perfect absorber with that gap, a film's efficiency would be 9.1%."]}, "run_times": {"this_property": ["HSE06 single point with band energies (16 atoms, 40 k-points, bands at 2 k-points): 11 s on 16 vCPUs (AMD EPYC).", "r²SCAN single point with independent-particle optics (16 atoms, 81 k-points, 120 bands, k·p interpolation between the k-points): 72 s on 4 vCPUs (Intel Xeon).", "r²SCAN single point with independent-particle optics (16 atoms, 81 k-points, 1 k-point for the optics, 26 empty bands): 23 s on 4 vCPUs (Intel Xeon).", "Together these used 9.3 vCPU-minutes."]}}